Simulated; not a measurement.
{"formula": "HfNI", "space_group": "R-3m", "property": "Seebeck coefficient against doping and temperature", "of": {"carriers": "holes"}, "method": {"name": "Boltzmann equation at a constant relaxation time, on r²SCAN's bands with spin–orbit coupling and without rVV10", "program": "The DFT code and BoltzTraP2 26.3.1", "known_error": "In our tests on 18 doped crystals with gaps under 1 eV in r²SCAN, it missed 76 measured coefficients by 24 μV/K in the median, and nine in ten by under 100. Our checks add no k-points between the lines that a note describes, so a value can occasionally be off by several times what they show, above all where many bands cross near an edge, as in a supercell."}, "notes": ["Each mass is that of one parabolic band with as many holes and the same conductivity or Seebeck coefficient. Those are of the holes alone, and count the undoped crystal's own among them.", "While one sign of carrier conducts, the coefficient depends on how the relaxation time changes with energy, and not on its length. The second set of values has scattering in proportion to the density of states, which in doped crystals missed measurements by more, nearly always falling short, and sometimes had the wrong sign.", "The highest power factor is sought among the dopings of 10¹⁷ to 10²¹ per cm³ that give the coefficient the carriers' own sign, and leave the Fermi level within 0.5 eV of the gap.", "Doping only moves the Fermi level in the static crystal's bands, which is crude at 10²¹ per cm³. Phonon drag and polarons are left out, and whether the crystal can be so doped or so heated isn't calculated.", "The remaining notes are on the crystal's structure and ground state.", "A real form can lie above another if it is made at high pressure or temperature. DFT can also misrank two forms, as r²SCAN puts rutile above anatase, and hcp Co above bcc.", "The gap in r²SCAN+rVV10 is typically 20 to 30% too narrow, by our tests.", "With spin–orbit coupling a gap in r²SCAN+rVV10 is usually too narrow, so it needn't be nearer the real one than the gap without."], "caution": "Some of these results are doubtful; see the notes after them.", "structure": {"cell": {"a": 3.688, "c": 31.475}, "sites": [["Hf", "6c", 0, 0, 0.2068], ["N", "6c", 0, 0, 0.1392], ["I", "6c", 0, 0, 0.3901]], "relaxed_in": "r²SCAN+rVV10", "starting_structure": "a calculated one from the Materials Project"}, "values": {"net_doping_per_cm3": [1e+18, 1e+19, 1e+20, 1e+21], "seebeck_coefficient_microvolt_per_K": {"300 K": [441, 248, 89, 20], "600 K": [534, 339, 159, 43], "900 K": [331, 389, 207, 66]}, "seebeck_coefficient_with_scattering_by_density_of_states_microvolt_per_K": {"300 K": [390, 200, 56, 8], "600 K": [478, 283, 107, 16], "900 K": [418, 332, 149, 25]}, "seebeck_coefficient_by_axis_microvolt_per_K": {"a": {"300 K": [442, 249, 91, 21], "600 K": [536, 341, 161, 43], "900 K": [326, 391, 209, 66]}, "c": {"300 K": [424, 229, 57, 8], "600 K": [497, 300, 117, 32], "900 K": [438, 347, 162, 64]}}, "conductivity_over_relaxation_time_1e18_per_ohm_m_s": {"300 K": [0.053, 0.53, 4.9, 34], "600 K": [0.049, 0.49, 4.6, 33], "900 K": [0.079, 0.45, 4.3, 32]}, "conductivity_over_relaxation_time_by_axis_1e18_per_ohm_m_s": {"a": {"300 K": [0.074, 0.74, 6.9, 50], "600 K": [0.069, 0.69, 6.5, 49], "900 K": [0.11, 0.65, 6.2, 47]}, "c": {"300 K": [0.011, 0.11, 0.78, 2.0], "600 K": [0.0084, 0.081, 0.64, 2.1], "900 K": [0.0097, 0.062, 0.52, 2.2]}}, "undoped_seebeck_coefficient_microvolt_per_K": {"600 K": 146, "900 K": 76}, "undoped_seebeck_coefficient_with_scattering_by_density_of_states_microvolt_per_K": {"600 K": 544, "900 K": 320}, "undoped_seebeck_coefficient_by_axis_microvolt_per_K": {"a": {"600 K": 130, "900 K": 67}, "c": {"600 K": 527, "900 K": 346}}, "undoped_conductivity_over_relaxation_time_1e18_per_ohm_m_s": {"600 K": 0.0025, "900 K": 0.061}, "undoped_conductivity_over_relaxation_time_by_axis_1e18_per_ohm_m_s": {"a": {"600 K": 0.0036, "900 K": 0.088}, "c": {"600 K": 0.00031, "900 K": 0.0062}}, "undoped_carriers_of_each_sign_per_cm3": {"600 K": 3.1e+16, "900 K": 8.1e+17}, "fermi_level_below_the_valence_band_top_eV": {"300 K": [-0.07, 0.0, 0.11, 0.42], "600 K": [-0.19, -0.07, 0.08, 0.41], "900 K": [-0.31, -0.16, 0.04, 0.4]}, "conductivity_mass_in_electron_masses": {"300 K": [0.53, 0.53, 0.58, 0.83], "600 K": [0.58, 0.58, 0.62, 0.85], "900 K": [0.63, 0.63, 0.66, 0.88]}, "seebeck_mass_in_electron_masses": {"300 K": [0.66, 0.67, 0.68, 0.68], "600 K": [0.69, 0.69, 0.71, 0.72], "900 K": [0.72, 0.72, 0.74, 0.75]}, "highest_power_factor_over_relaxation_time_1e10_W_per_m_K2_s": {"300 K": 4.3, "600 K": 12, "900 K": 21}, "doping_at_that_power_factor_per_cm3": {"300 K": 4e+19, "600 K": 2e+20, "900 K": 3e+20}, "seebeck_coefficient_at_that_power_factor_microvolt_per_K": {"300 K": 137, "600 K": 130, "900 K": 143}, "gap_of_these_bands_eV": 0.84}, "ground_state": {"method": "r²SCAN+rVV10", "program": "dft", "energy_above_hull_meV_per_atom": 40, "magnetic_order": "none"}, "notes_on_the_results": {"notes": ["The undoped crystal's own electrons and holes change the coefficient by 10 μV/K or more up to 10¹⁸ per cm³ at 900 K, and the second set's often at heavier doping and lower temperature too. Those values hang on the gap, and on giving electrons and holes the same relaxation time. r²SCAN usually makes a gap too narrow. HSE06 gives these bands a gap of 1.32 eV.", "The bands have a gap of 0.84 eV, against a gap of 1.24 eV without spin–orbit coupling.", "Within 0.3 eV of their top, the valence bands have maxima at the zone-boundary point k = (0, 0, 1.5) (one valley) and at Γ (one valley, 0.16 eV lower). Here k is in the reciprocal axes of the conventional cell. Valleys with a barrier of under 15 meV between them count as one. Where two bands cross, the interpolation can make the crossing look like a valley.", "The sums count the calculated bands' states within 1.2 eV of the band edges, with BoltzTraP2's limit on the Fermi function's argument (fd._FD_XMAX) set to 60. For the second set, our script finds the mean squared velocity at each energy in bins of 0.005 meV, on up to eight randomly shifted k-meshes.", "BoltzTraP2 interpolated the bands from 255 k-points that symmetry leaves distinct, and misses further points near the edges by about 1 meV. The crystal's lattice planes lie up to 10.5 Å apart, so each k-point near a band edge was put on a line of 12 across the zone, at right angles to those planes. As a check, the sums were repeated with lines of half as many, and with a Fourier series that is smoother from one line to the next, each time with other random shifts. That changes the given tables of Seebeck coefficients and conductivities by 1% or less, with a coefficient's size taken as at least 86 μV/K and at most 500.", "The undoped values hang on the gap, and the coefficient above all on the assumption that electrons and holes have the same relaxation time. At 600 K they hold only for a perfect crystal, since a real one's defects can outnumber so few carriers. At 300 K so few carriers cross the gap that they aren't given.", "The values without an axis are for grains of all orientations side by side. It can conduct under 5% as well along c as it does at best, so the coefficient there is of little use, and a few carriers of the other sign can set it.", "The remaining notes are on the crystal's structure and ground state.", "The crystal lies 40 meV per atom above another structure of this formula, one built by analogy with a form of ZrNI, in space group Pmmn."]}, "run_times": {"this_property": ["r²SCAN single point, 2 runs (6 atoms): 10 s (100 k-points) and 11 s (432 k-points) on 4 vCPUs (AMD EPYC).", "r²SCAN single point with band energies, 3 runs (6 atoms, 100 k-points): from 6 s (bands at 19 k-points) to 10 s (bands at 61 k-points) on 4 vCPUs (AMD EPYC), summing to 24 s.", "r²SCAN+SOC single point with band energies, 2 runs (6 atoms, 100 k-points): 11 s (bands at 98 k-points) and 12 s (bands at 49 k-points) on 16 vCPUs.", "r²SCAN+SOC single point with band energies (6 atoms, 100 k-points, bands at 23 k-points): 14 s on 4 vCPUs (AMD EPYC).", "r²SCAN+SOC single point with band energies (6 atoms, 100 k-points, bands at 131 k-points): 51 s on 4 vCPUs (Intel Xeon).", "BoltzTraP2, band interpolation and Boltzmann transport, 3 runs (6 atoms, 5 bands): from 13 s (255 irreducible k-points) to 15 s (176 irreducible k-points) on 4 vCPUs (AMD EPYC), summing to 41 s.", "BoltzTraP2, band interpolation and search for valleys (6 atoms, 5 bands, 130 irreducible k-points): 3 s on 4 vCPUs (Intel Xeon).", "Together these used 16 vCPU-minutes."]}}